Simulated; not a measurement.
{"formula": "VB", "space_group": "Pnma", "property": "electric field gradients and quadrupole couplings", "method": {"name": "r²SCAN", "program": "dft", "known_error": "In our tests on 74 crystals, 83 quadrupole couplings of various elements lay typically 10% from the measured ones, and within 25% four times in five, though small ones can be far off."}, "notes": ["The gradients are for atoms at rest. Vzz is the tensor's principal value of largest size. A coupling is the size of eQVzz/h, for the isotope's tabulated quadrupole moment Q (Stone, IAEA, INDC(NDS)-0833, 2021)."], "caution": "Some of these results are doubtful; see the notes after them.", "structure": {"cell": {"a": 5.647, "b": 2.967, "c": 4.294}, "sites": [["V", "4c", 0.1727, 0.25, 0.12], ["B", "4c", 0.0342, 0.25, 0.608]], "relaxed_in": "r²SCAN", "starting_structure": "a calculated one from the Alexandria database"}, "values": {"sites": {"V": {"Vzz_1e21_V_per_m2": 0.83, "asymmetry": 0.34, "isotope": "51V", "quadrupole_coupling_size_MHz": 1.05, "highest_NQR_line_MHz": 0.222}, "B": {"Vzz_1e21_V_per_m2": -0.19, "asymmetry": 0.55, "Vzz_axis": "at 77° to its shortest bond (to B)", "isotope": "11B", "quadrupole_coupling_size_MHz": 0.187, "highest_NQR_line_MHz": 0.098}}}, "ground_state": {"method": "r²SCAN", "program": "dft", "energy_above_hull_meV_per_atom": 9, "magnetic_order": "none"}, "notes_on_the_results": {"notes": ["By Löwdin's projections, B's p orbital along the axis of Vzz holds 0.97 electrons, and the two across it 0.90 each on average. These counts move charge from anions to cations, so they compare only between sites with like neighbours, and to about 0.03 electron. In our tests an imbalance of under 0.2 electron followed the gradient poorly.", "At V, a coarser mesh of k-points may change the gradient by up to a quarter, or by 0.04 × 10²¹ V/m² where it is small.", "The remaining notes are on the crystal's structure and ground state.", "The crystal lies 9 meV per atom above another structure of this formula, a measured one (COD 2107291) in space group Cmcm."]}, "run_times": {"this_property": ["r²SCAN single point with electric field gradients, 2 runs (8 atoms): 6 s (2,592 k-points) and 9 s (5,544 k-points) on 16 vCPUs (AMD EPYC).", "r²SCAN single point (8 atoms, 1,152 k-points): 14 s on 4 vCPUs (AMD EPYC).", "Together these used 4.9 vCPU-minutes."]}}